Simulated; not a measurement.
{"formula": "BaEuMgTe3", "space_group": "Cmcm", "property": "Bader charges", "method": {"name": "r²SCAN+rVV10, with Bader's analysis of the density", "program": "our DFT code", "known_error": "In our tests on over 100 crystals, our DFT code's and VASP's mean charges of an element differed by 0.01 e in the median, and by about 0.3 e at most, in perchlorates, where our DFT code's match a calculation with all the electrons."}, "notes": ["Sites are numbered by element in the order of the structure's list, and are given only where an element's atoms differ by 0.05 e or more.", "A Bader charge is not an oxidation state: in a salt it's usually smaller, and in an alloy it also counts how the atoms share the space.", "Our own script averages the atoms' charges, and gives any maximum of the density on a bond between two like atoms of a non-metal or metalloid to those atoms.", "Electrons between the atoms, as in an electride, count as an atom's unless the density has a maximum there.", "The values leave out spin–orbit coupling.", "The remaining notes are on the crystal's structure and ground state.", "r²SCAN can make the volume of a compound of divalent Eu 5% too small."], "caution": "The crystal's structure or ground state is in some doubt; see the notes after the results.", "structure": {"cell": {"a": 4.635, "b": 15.219, "c": 12.042}, "sites": [["Ba", "4c", 0, 0.2474, 0.25], ["Eu", "4a", 0, 0, 0], ["Mg", "4c", 0, 0.53, 0.25], ["Te", "4c", 0, 0.9216, 0.25], ["Te", "8f", 0, 0.3585, 0.5691]], "relaxed_in": "r²SCAN+rVV10", "starting_structure": "a calculated one from the Open Quantum Materials Database"}, "values": {"mean_charges_e": {"Ba": 1.44, "Eu": 1.39, "Mg": 1.59, "Te": -1.47}, "charges_of_unlike_sites_e": {"Te1": -1.53, "Te2": -1.44}, "mean_basin_volumes_Å3": {"Ba": 29.8, "Eu": 21.6, "Mg": 7.2, "Te": 51.2}}, "ground_state": {"method": "r²SCAN+rVV10", "program": "our DFT code", "energy_above_hull_meV_per_atom": 37, "magnetic_order": "ferromagnetic", "kind_of_order_is_decided_in_this_method": false}, "notes_on_the_results": {"notes": ["The remaining notes are on the crystal's structure and ground state.", "The magnetic order is undecided, since the lowest states are too close to rank with confidence.", "r²SCAN puts europium's filled 4f states too high, which often closes a gap, and then makes its magnetic order unreliable. In that functional the crystal's electrons nearly fill whole bands, so the real one may well be a semiconductor.", "Spin–orbit coupling takes the ground state's density of states at the Fermi level from 0.05 to 0.00 per eV per atom.", "r²SCAN+rVV10 can choose the wrong magnetic order in a metal."]}, "run_times": {"this_property": ["Our DFT code, r²SCAN+rVV10 single point with Bader charges (12 atoms, 216 k-points, spin-polarised): 2.3 min on 16 vCPUs (Intel Xeon)."]}}